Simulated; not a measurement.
{"formula": "TlInSn2Br6", "space_group": "R3", "property": "Bader charges", "method": {"name": "r²SCAN+rVV10, with Bader's analysis of the density", "program": "our DFT code", "known_error": "In our tests on over 100 crystals, our DFT code's and VASP's mean charges of an element differed by 0.01 e in the median, and by about 0.3 e at most, in perchlorates, where our DFT code's match a calculation with all the electrons."}, "notes": ["A Bader charge is not an oxidation state: in a salt it's usually smaller, and in an alloy it also counts how the atoms share the space.", "Our own script averages the atoms' charges, and gives any maximum of the density on a bond between two like atoms of a non-metal or metalloid to those atoms.", "The values leave out spin–orbit coupling.", "The remaining notes are on the crystal's structure and ground state.", "Without spin–orbit coupling, the gap in r²SCAN+rVV10 of a halide of Tl or Pb is typically about 10% too narrow.", "With spin–orbit coupling a gap in r²SCAN+rVV10 is usually too narrow, so it needn't be nearer the real one than the gap without."], "caution": "The crystal's structure or ground state is in some doubt; see the notes after the results.", "structure": {"cell": {"a": 8.492, "c": 16.383}, "sites": [["Tl", "3a", 0, 0, 0], ["In", "3a", 0, 0, 0.497], ["Sn", "3a", 0, 0, 0.2474], ["Sn", "3a", 0, 0, 0.7446], ["Br", "9b", 0.0588, 0.4216, 0.5123], ["Br", "9b", 0.0673, 0.6476, 0.0179]], "relaxed_in": "r²SCAN+rVV10", "starting_structure": "a calculated one from the Alexandria database"}, "values": {"mean_charges_e": {"Tl": 0.71, "In": 0.74, "Sn": 1.16, "Br": -0.63}, "mean_basin_volumes_Å3": {"Tl": 33.4, "In": 33.1, "Sn": 26.1, "Br": 37.0}}, "ground_state": {"method": "r²SCAN+rVV10", "program": "our DFT code", "energy_above_hull_meV_per_atom": 51, "magnetic_order": "none"}, "notes_on_the_results": {"notes": ["The remaining notes are on the crystal's structure and ground state.", "The crystal's relaxation moved far from the starting structure."]}, "run_times": {"this_property": ["Our DFT code, r²SCAN+rVV10 single point with Bader charges (10 atoms, 5×5×5 k-mesh): 34 s on 4 vCPUs (Intel Xeon)."]}}